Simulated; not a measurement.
{"what": "Modifying a surface, as before an etch: added HF, on bare monoclinic HfO₂(-111)", "coverage": "7 HF molecules in the cell, which is 5.3 per nm², or 7/3 for each (1×1) cell of the unreconstructed face", "series": "The coverage changes, through 1, 2, 4, 7, 9 and 14 in the cell.", "method": "Plane-wave PAW DFT in our DFT code, with a smooth cutoff centred on 570 eV, a Γ-centred 2×2 mesh, a dipole correction, and Gaussian smearing of 0.02 eV, extrapolated to zero. Slabs and gases were relaxed in r²SCAN+rVV10. RPBE, rev-vdW-DF2 and HSE06 are single points on the r²SCAN+rVV10 structures and lattice, and of those only rev-vdW-DF2 has dispersion. The cell keeps the untreated lattice, so a modified layer can be strained. Energies have no zero-point, thermal or spin–orbit terms, and none is a barrier. Each slab's energy had a search for lower electronic states, spin-polarised ones included (a lighter one in HSE06). Each gas is the lowest of a few shapes, in each functional's own lowest spin, which needn't be the measured ground state.", "starting_surface": "Hf₃₆O₇₂, over 131.0 Å². The slab was cut from the bulk crystal, with 3 trilayers, of which the lowest is held. Its back is bare and relaxed.", "search": "Basin hopping with short anneals, on the learned potentials PET-MAD-XS and PET-MAD-S (1.6), which have no spin, tried 13,445 structures, with the added atoms on the surface, in its bonds and beneath it. From the lowest, 200 more were tried on another learned potential. The lowest structures on like materials and with other added elements were also tried here, first on a learned potential. The structure shown was missed by this coverage's own search, and made from the lowest with another element in the added one's place. The surface's own atoms could move, but none was added or lost. A structure didn't count if a molecule had come off (but for a hydride that hydrogen bonds hold), if two like added atoms had bonded, if one lay among the held atoms, or if it stood over 6 Å above the starting top. DFT calculated 21 of them and relaxed 18, with PET-MAD-S choosing the optimiser's steps. The lowest in this cell needn't be the real surface's form, nor one that it can reach.", "known_errors": "This surface's values haven't been checked against measurements. On elemental metals, r²SCAN+rVV10 overbound 14 measured adatoms by a mean 12% of their bonds (0.41 eV), and RPBE erred by 5%. Against nine measured enthalpies of reactions among main-group gases, the bare electronic energies were off by a mean 2% (0.16 eV) in r²SCAN+rVV10, 8% in RPBE, 5% in rev-vdW-DF2 and 2% in HSE06. Against four of tungsten's fluorides, which also lack spin–orbit coupling, r²SCAN+rVV10 overbound by a mean 7% (0.9 eV). Removal energies haven't been checked against measurements, and aren't etch rates. They can jump by several eV between coverages, with how well the hole heals. Of about 1,600 whose remaining atoms another calculation also reached, a fifth were over 10% lower with the rest in its lowest known form. RPBE's removal energies can be far below the others'. In one test each on Si, TiN and HfO₂, relaxing the slabs in RPBE at its own volume raised them by 1, 5 and 19% (up to 0.65 eV), which closed under a fifth of that difference. A second search, twice as hard and from another seed, ended over 0.05 eV a cell above or below the first in 3 of 78 plain overlayers, and in 33 of 76 rebuilt layers. Those 33 differed by a median 3% of the mean reaction energy (0.04 eV), and four by over 10%. On the same structures and one k-point, VASP differed from our DFT code by a mean 0.7% in both 173 reaction energies (0.01 eV) and 100 removal energies (0.03 eV). Lower structures can still have been missed. A rebuilt layer's shift of levels depends on the structure that its search ended in, which all the methods share. In 76 such layers a second search moved it by a mean 22% (0.24 eV) in r²SCAN+rVV10, and by up to 2 eV, with a change of sign. It moved 78 plain overlayers' shifts by a mean 4%, and seven of those by 0.05 to 0.5 eV.", "lowest_structure_in_r²SCAN+rVV10": "Back bonds broken in the cell: 6. Added atoms that lie beneath a neighbour, other than H on N, O or a halogen: 0. Still whole: 0 of the 7 HF. New bonds among the surface's own atoms: 3 Hf–O. Formed, and still on the surface: 3 H₂O (3 bonded to an atom of the surface).", "reaction_energies_eV (negative is downhill)": [{"reaction": "HF(g) → HF(surface, split or whole)", "mean_from_the_starting_surface": {"r²SCAN+rVV10": -1.97, "RPBE": -1.29, "rev-vdW-DF2": -1.73, "HSE06": -1.68}, "methods_on_its_sign": "they agree", "mean_from_4_to_7_in_the_cell": {"r²SCAN+rVV10": -1.79, "RPBE": -1.15, "rev-vdW-DF2": -1.59, "HSE06": -1.48}}], "taking_off_an_atom": {"about": "The energy to take one atom of the surface into the gas, alone or with ligands from within 5 Å. PET-MAD-S ranked up to 12 unlike atoms that have enough within that reach, mostly with only their own and the nearest others, and DFT relaxed what the easiest of those left behind. That had no further search, so each value is an upper bound on its reaction's energy in this cell. A lone atom was taken from a modified site. Bonds and moves are net changes, since a like atom can drop into the hole. Only these products were tried.", "from_this_surface": [{"leaves_as": "HfF₄(g)", "its_unpaired_electrons_in_r²SCAN+rVV10": 0, "energy_eV": {"r²SCAN+rVV10": 7.43, "RPBE": 4.01, "rev-vdW-DF2": 6.39, "HSE06": 6.1}, "methods_on_the_sign": "they agree", "bonds_cut": {"Hf–O": 5, "Hf–F": 4}, "its_ligands": "It had 1 of its 4 ligands, and took 3 from other atoms.", "atoms_tried": 10, "largest_move_of_the_rest_Å": 1.04}, {"leaves_as": "H₂O(g)", "its_unpaired_electrons_in_r²SCAN+rVV10": 0, "energy_eV": {"r²SCAN+rVV10": 1.42, "RPBE": 0.75, "rev-vdW-DF2": 1.25, "HSE06": 1.13}, "methods_on_the_sign": "they agree", "bonds_cut": {"Hf–O": 1}, "its_ligands": "It had 2 of its 2 ligands already.", "atoms_tried": 12, "largest_move_of_the_rest_Å": 0.22}]}, "the_modified_layer": {"about": "All in r²SCAN+rVV10, as means over each group. For the surface's own atoms, two numbers are the values before and after the modification. Bonds are judged by distance. A back bond joins two of the starting surface's atoms, other than H and terminal groups, and counts as broken once it's 25% longer or another atom has gone into it. ICOHP (more negative for a stronger covalent bond, and not a bond energy) and the bond order ICOBI come from our DFT code's own, still provisional projection, and compare only between bonds of the same elements. Bader's charges are left out where their basins are in doubt. Löwdin's depend on the projection, and show only trends.", "added_atoms": [{"atoms": "4 F, bonded to 1 Hf", "height_over_those_Å": 1.95, "Bader_charge_e": -0.77, "Löwdin_charge_e": -0.51, "F–Hf": {"length_Å": 2.009, "ICOHP_eV": -5.55, "ICOBI": 0.61}}, {"atoms": "3 F, bonded to 2 Hf", "height_over_those_Å": 1.28, "Bader_charge_e": -0.77, "Löwdin_charge_e": -0.46, "F–Hf": {"length_Å": 2.134, "range_Å": [2.07, 2.2], "ICOHP_eV": -3.93, "ICOBI": 0.4}}, {"atoms": "7 H, bonded to 1 O", "height_over_those_Å": 0.34, "Bader_charge_e": 0.64, "Löwdin_charge_e": 0.43, "H–O": {"length_Å": 0.978, "ICOHP_eV": -9.05, "ICOBI": 0.74}}], "lowest_and_highest_added_atom_over_the_starting_top_Å": [-0.02, 1.45], "mean_distance_to_the_nearest_like_added_atom_Å": {"F": 3.4, "H": 1.87}, "the_surface's_atoms": [{"atoms": "8 Hf, bonded to 1 F of the added atoms", "rise_Å": -0.04, "Bader_charge_e": [2.69, 2.74], "change_of_Löwdin_charge_e": 0.03, "back_bonds_an_atom": {"before": 6.4, "kept": 5.8, "broken": 0.6}, "kept_back_bonds": {"to": "O", "length_Å": [2.161, 2.136], "ICOHP_eV": [-4.33, -4.54], "ICOBI": [0.531, 0.545]}}, {"atoms": "1 Hf, bonded to 2 F of the added atoms", "rise_Å": 0.05, "Bader_charge_e": [2.69, 2.79], "change_of_Löwdin_charge_e": 0.06, "back_bonds_an_atom": {"before": 6.0, "kept": 5.0, "broken": 1.0}, "kept_back_bonds": {"to": "O", "length_Å": [2.17, 2.137], "ICOHP_eV": [-4.33, -4.51], "ICOBI": [0.541, 0.536]}}, {"atoms": "1 O, bonded to 1 H of the added atoms", "rise_Å": 0.11, "Bader_charge_e": [-1.39, -1.33], "change_of_Löwdin_charge_e": 0.06, "back_bonds_an_atom": {"before": 3.0, "kept": 3.0}, "kept_back_bonds": {"to": "Hf", "length_Å": [2.196, 2.312], "ICOHP_eV": [-4.36, -2.99], "ICOBI": [0.577, 0.348]}}, {"atoms": "3 O, bonded to 2 H of the added atoms", "rise_Å": 0.95, "Bader_charge_e": [-1.25, -1.25], "change_of_Löwdin_charge_e": 0.01, "back_bonds_an_atom": {"before": 2.0, "kept": 0.0, "broken": 2.0, "new": {"Hf": 1.0}}}], "broken_back_bonds_in_the_cell": 6}, "levels_eV": {"about": "The edges are the highest filled and lowest empty levels on the mesh, from the vacuum over the top face. The whole slab's are often states of its untreated back, so the upper half's take only levels with a third or more of their weight above about the starting slab's middle, and can jump by 1 eV or more as a level crosses that share. They are a thin slab's, which may be surface states, and aren't the bulk's ionisation energy or electron affinity.", "edges": {"r²SCAN+rVV10": {"before": {"whole_slab": [-6.84, -2.36], "upper_half": [-6.84, -2.36]}, "after": {"whole_slab": [-6.91, -2.54], "upper_half": [-7.34, -2.54]}}, "HSE06": {"before": {"whole_slab": [-7.53, -1.91], "upper_half": [-7.53, -1.91]}, "after": {"whole_slab": [-7.66, -2.15], "upper_half": [-8.1, -2.15]}}}, "rise_of_the_vacuum_level_over_the_held_atoms'_potential": {"r²SCAN+rVV10": 0.06, "RPBE": 0.09, "rev-vdW-DF2": 0.02, "HSE06": 0.12}}, "other_structures": {"others_that_r²SCAN+rVV10_relaxed_to_within_0.01_to_0.2_eV_a_cell": 4, "some_with_other_sites_or_bonds (which needn't be the next lowest)": [{"r²SCAN+rVV10_energy_above_this_one_eV_a_cell": 0.07, "added_atoms": "7 H bonded to 1 O; 4 F bonded to 1 Hf; 3 F bonded to 2 Hf. Broken bonds of the surface's own: 5. New ones: 2."}, {"r²SCAN+rVV10_energy_above_this_one_eV_a_cell": 0.97, "added_atoms": "6 F bonded to 1 Hf; 6 H bonded to 1 O; 1 F bonded to 1 H and 1 Hf; 1 H bonded to 1 F. Broken bonds of the surface's own: 0."}]}, "structure": {"about": "Relaxed in r²SCAN+rVV10, in Cartesian Å, and without its 62 deepest atoms.", "cell": [[11.87, 0.0, 0.0], [-4.945, 11.033, 0.0], [0.0, 0.0, 28.0]], "added": ["H 5.18 9.71 12.23", "H 5.22 4.43 12.01", "H 2.82 6.57 11.94", "H 6.61 10.24 11.92", "F 4.50 7.10 11.87", "H 1.19 6.64 11.87", "H 6.12 3.15 11.82", "F -0.58 7.07 11.68", "F -3.73 9.71 11.49", "F 7.59 2.59 11.40", "H -1.46 8.88 11.28", "F 1.01 9.98 10.77", "F 6.73 6.23 10.76", "F 0.40 2.57 10.76"], "others": ["O 5.65 10.47 11.86", "O 5.18 3.49 11.78", "O 2.00 6.20 11.55", "O -1.53 9.09 10.34", "O 9.51 5.25 10.26", "O 3.24 1.67 10.26", "O 3.84 9.09 10.25", "O 9.67 1.63 10.08", "O 4.00 5.27 9.99", "Hf 4.96 7.23 9.92", "O 5.69 1.47 9.79", "O 0.11 5.08 9.78", "Hf -1.27 3.48 9.77", "Hf -0.55 10.99 9.75", "Hf -1.07 6.81 9.74", "O 6.29 8.79 9.71", "Hf 5.11 10.64 9.65", "Hf 4.48 3.29 9.64", "Hf -3.68 9.38 9.51", "Hf 7.63 2.05 9.47", "O 0.20 0.18 9.43", "Hf 2.02 5.69 9.39", "O 0.86 7.52 9.37", "O 6.47 3.86 9.30", "Hf 1.50 1.72 9.16", "Hf 7.75 5.41 9.16", "Hf 2.14 9.09 9.15", "O -3.08 7.43 8.96", "O 8.02 0.06 8.87", "O 2.40 3.68 8.85", "O -2.34 10.88 8.64", "O 3.26 7.28 8.63", "O 8.88 3.56 8.58", "O 6.07 6.43 8.32", "O 0.43 10.14 8.27", "O -0.20 2.76 8.26", "O -1.12 6.51 7.64", "O 5.14 10.25 7.63", "O 4.47 2.85 7.63", "O -3.98 9.28 7.29", "O 1.64 5.61 7.26", "O 7.23 1.93 7.25", "O 8.07 5.52 7.06", "O 1.79 1.80 7.06", "O 2.44 9.19 7.06", "Hf -2.80 7.46 6.79"]}, "run_times": ["r²SCAN+rVV10 relaxation of the starting surface in our DFT code, with other functionals' single points (108 atoms): 774 s on 16 vCPUs (AMD EPYC).", "r²SCAN+rVV10 relaxations of a gas in our DFT code, with other functionals' single points, 3 runs (2 to 5 atoms): 202 to 1,851 s each on 8 vCPUs (AMD EPYC).", "relaxations with the treatment undone, on the learned potential PET-MAD-S (1.6): 40 s on 16 vCPUs (AMD EPYC 9755).", "HSE06 single points in our DFT code, from r²SCAN+rVV10's states (108 atoms): 64 s on one H200.", "basin hopping on the learned potentials PET-MAD-XS and PET-MAD-S (1.6), 2 runs (122 atoms): 3,379 to 4,681 s each on 16 vCPUs (AMD EPYC).", "random changes to structures, with no calculation: 8 s on 4 vCPUs (AMD EPYC).", "relaxations with a learned potential, and not DFT, 6 runs (122 atoms): 2 to 37 s each on one shared H100.", "r²SCAN+rVV10 relaxations of a coverage's candidates in our DFT code, with other functionals' single points, 2 runs (122 atoms): 1,877 to 3,950 s each on 16 vCPUs (AMD EPYC, Intel Xeon 6975P-C).", "r²SCAN+rVV10 relaxations of the surfaces that products leave behind, in our DFT code, with other functionals' single points (119 atoms): 3,587 s on 16 vCPUs (AMD EPYC 9755).", "HSE06 single points in our DFT code, from r²SCAN+rVV10's states (119 atoms): 158 s on one H100."]}